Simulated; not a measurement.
{"formula": "Hg2ZnS3", "space_group": "Cmc2_1", "property": "lattice thermal conductivity", "of": {"temperature_K": 600}, "method": {"name": "the phonons' Boltzmann equation with three-phonon, four-phonon and isotope scattering, and wave-like tunnelling between branches, on forces from r²SCAN", "program": "The DFT code, phono3py 4.13 and FourPhonon 1.3, with our own scripts for the force constants", "known_error": "In our tests near 300 K, some in PBEsol, crystals that were too anharmonic for this method or had imaginary modes came out at 0.3 to 4 times the measured value."}, "notes": ["Hg and Zn are ordered here on sites with like surroundings, over which a real sample may mix them at random. The conductivity is the ordered model's. Scattering by disorder is left out, so the disordered alloy's may be several times lower, above all where it mixes unlike masses.", "Wavevectors q are in the reciprocal axes of the conventional cell.", "The values leave out spin–orbit coupling."], "caution": "Some of these results are doubtful; see the notes after them.", "structure": {"cell": {"a": 12.163, "b": 7.035, "c": 6.626}, "sites": [["Hg", "8b", 0.1621, 0.1712, 0], ["Zn", "4a", 0, 0.3397, 0.4985], ["S", "4a", 0, 0.3579, 0.8524], ["S", "8b", 0.1558, 0.1774, 0.3876]], "relaxed_in": "r²SCAN", "starting_structure": "a calculated one from the Alexandria database"}, "values": {"conductivity_W_per_m_K": null}, "ground_state": {"method": "r²SCAN", "program": "dft", "energy_above_hull_meV_per_atom": 27, "magnetic_order": "none"}, "notes_on_the_results": {"notes": ["The conductivity isn't settled, since in displacements as large as thermal motion's at 600 K the cubic forces are 35.6% of the harmonic ones, and we trust force constants of the lattice at rest only up to 30%. The fitted force constants give no imaginary phonon.", "Its phonons' widths are on average 12.7% of their frequencies, where we trust this perturbation theory only up to 8%. Without four-phonon scattering, whose calculated rates are unsure once they are so high, the mean width would be 6.6%. The solution itself came to 0.41 W/(m K), as a mean over directions. That and the figures below may be far off, and count as no values. In our tests, crystals that were too anharmonic mostly came out at 0.4 to 0.9 times their measured conductivities, but CuI at 4 times. The force constants were fitted to the forces in 118 randomly displaced supercells, with Born charges found by perturbation theory with r²SCAN.", "By direction, the solution came to 0.35 W/(m K) along a, 0.37 along b and 0.51 along c.", "The heat capacity is 1.72 MJ/(m³ K). In displacements as large as classical thermal motion's, the cubic forces are 36% of the harmonic ones. The strongest bonds set that figure, which says little of a loosely held atom. Over all the modes, most of which carry little heat, the phonons' widths are on average 12.7% of their frequencies, and would be 6.6% without four-phonon scattering. Four-phonon collisions make 44% of the scattering of those that carry the heat.", "Half of the heat is carried by phonons below 19 cm⁻¹, and nine tenths below 104, in a spectrum that reaches 315 and whose widest gap runs from 155 to 199. Half is carried by free paths of over 11 nm, in modes that hold 0.27% of the heat capacity. Half is carried by phonons that are faster than 1.4 km/s, and half by those that live longer than 6.6 ps. These medians follow whichever modes still carry the heat, so more scattering can raise them.", "By frequency, in steps of 20 cm⁻¹ from zero, the shares of the heat are 53, 16, 5, 5, 10, 4, 2 and 1%, with 5% above 160. By branch, counted from the lowest at each wavevector, the first 6 carry 30, 27, 5, 2, 1 and 1%, and the other 30 together 33%.", "These are the 8 modes with the largest shares of the heat on this mesh of 810 wavevectors, each with its number of equivalent wavevectors, its frequency, speed and lifetime, and their joint share: branch 1 at q = (0, 0, 1/9), ×2, 8 cm⁻¹, 1.4 km/s, 78 ps, 4.5%; branch 2 at q = (0, 1/9, 1/9), ×4, 14 cm⁻¹, 2.2 km/s, 19 ps, 4.2%; branch 2 at q = (0, 0, 1/9), ×2, 9 cm⁻¹, 1.5 km/s, 65 ps, 4.0%; branch 1 at q = (0, 1/9, 0), ×2, 8 cm⁻¹, 1.5 km/s, 67 ps, 4.0%; branch 2 at q = (1/5, 0, 0), ×2, 9 cm⁻¹, 1.6 km/s, 45 ps, 3.1%; branch 1 at q = (1/5, 0, 1/9), ×4, 12 cm⁻¹, 1.5 km/s, 30 ps, 3.0%; branch 1 at q = (0, 1/9, 1/9), ×4, 12 cm⁻¹, 1.4 km/s, 30 ps, 2.9%; branch 2 at q = (1/5, 1/9, 1/9), ×8, 16 cm⁻¹, 1.6 km/s, 13 ps, 2.8%. The modes nearest Γ also stand for the longer waves that the mesh misses, so their shares, and those of the lowest frequencies, depend on the mesh. The four-phonon rates are sampled at random, so the lifetime and share of a mode that is scattered mostly that way can be far off.", "It would be 95% higher without four-phonon scattering, the same with one isotope of each element, and the same by relaxation times, which treat every collision as resisting the flow. The rise without four-phonon scattering is more than those collisions' share suggests, partly since it rests on modes with little other scattering, which are sampled coarsely. Tunnelling between modes gives 40% of it, or 0.16 W/(m K), which is left out of the shares of the heat above. Our own correction for the longest sound waves, which phono3py's mesh samples poorly, gives 11% of the conductivity. In grains of 100 nm, whose walls scatter every phonon, it is 0.36 W/(m K), or 88% as much. Of the heat in those grains, tunnelling aside, half is carried below 25 cm⁻¹ and nine tenths below 113, and the lowest three branches carry 54%. With the bulk crystal's tunnelling, the conductivity within such a grain is 0.31 W/(m K) along a, 0.33 along b and 0.44 along c. Tunnelling isn't calculated again for the mean values without four-phonon scattering, with one isotope of each element and in grains, but is held at 0.16 W/(m K).", "By the fitted force constants, the lowest optical mode at Γ is 26 cm⁻¹, moving the atoms mostly along a, with 91% of its kinetic energy on Hg; and the lowest mode of the waves that double the cell, at q = (0, 0, 1/2), is 21 cm⁻¹, with 93% of its kinetic energy on Hg. Under 40 cm⁻¹ the fit can be off by tens of cm⁻¹, and can hide a weak instability.", "At 600 K its phonons are strongly damped. Heat then also shifts their frequencies, which is left out, and can change the value by a third or more.", "A separate calculation of its harmonic spectrum, by frozen waves, found no imaginary mode at its own wavevectors.", "The remaining notes are on the crystal's structure and ground state.", "Without spin–orbit coupling, a narrow gap in r²SCAN of a compound of Sb, Te, Hg or Tl can be too wide as well as too narrow."]}, "run_times": {"this_property": ["Drawing of randomly displaced supercells: 2 s on 4 vCPUs (AMD EPYC).", "r²SCAN single point, 108 runs: from 8 s (36 atoms, 9 k-points) to 41 s (60 atoms, 2×2×2 k-mesh) on 16 vCPUs, summing to 31 min.", "r²SCAN single point, 14 runs (36 atoms, 2×2×2 k-mesh): 21 to 30 s each on 4 vCPUs (AMD EPYC), summing to 6.0 min.", "r²SCAN DFPT permittivity and Born charges with their ground state (12 atoms, 126 k-points, further k-points of its own for the field's response): 79 s on 16 vCPUs (AMD EPYC).", "phono3py and FourPhonon, phonon Boltzmann transport with three-phonon scattering and randomly sampled four-phonon processes, after a fit of force constants to given forces (12 atoms, 810 three-phonon q-points): 4.0 min on 16 vCPUs (AMD EPYC).", "Together these used 10 vCPU-hours."]}}